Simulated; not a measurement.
{"formula": "Rb2ReBr5F", "space_group": "I4mm", "property": "effective masses", "method": {"name": "r²SCAN+rVV10 without spin–orbit coupling or phonons, as the bare bands' conductivity masses, averaged over each edge's carriers at 300 K", "program": "The DFT code and BoltzTraP2 26.3.1"}, "notes": ["A carrier's mass is the harmonic mean over directions.", "The distance to the next band is the least at one k-point, among the states within 0.1 eV of the edge.", "The masses are averaged over magnetic domains.", "Spin–orbit coupling on its heavy atoms can change the masses markedly.", "The moments are held in their order, which a real crystal may have lost at 300 K. Another order, even of nearly the same energy, can halve or double a heavy mass.", "Values are capped at 50 mₑ. A heavier mass is only rough, and the interpolation's noise can make it far too light.", "The remaining notes are on the crystal's structure and ground state.", "Without a U, the gap in r²SCAN+rVV10 of a compound with moments on an open d shell can be several times too narrow.", "The magnetic orders were compared without spin–orbit coupling, which is strong on Re, and can change which is lowest.", "r²SCAN+rVV10 can choose the wrong magnetic order, or give one to a crystal that really has none."], "caution": "Some of these results are doubtful; see the notes after them.", "structure": {"cell": {"a": 7.353, "c": 10.092}, "sites": [["Rb", "4b", 0, 0.5, 0], ["Re", "2a", 0, 0, 0.2484], ["Br", "2a", 0, 0, 0.0007], ["Br", "8c", 0.2422, 0.2422, 0.2512], ["F", "2a", 0, 0, 0.4415]], "relaxed_in": "r²SCAN+rVV10", "starting_structure": "a calculated one from the Alexandria database"}, "values": {"electron_mass_mₑ": 9.6, "electron_masses_by_direction_mₑ": {"in the ab plane": 6.5, "along c": "over 50"}, "electron_density_of_states_mass_mₑ": 9.6, "effective_density_of_conduction_states_at_300_K_per_cm3": 7.5e+20, "distance_to_the_next_conduction_band_of_its_spin_eV": 0.13, "hole_mass_mₑ": 2.4, "hole_masses_by_direction_mₑ": {"in the ab plane": 2.9, "along c": 1.8}, "hole_density_of_states_mass_mₑ": 3.4, "effective_density_of_valence_states_at_300_K_per_cm3": 1.6e+20, "distance_to_the_next_valence_band_of_its_spin_eV": 0.12}, "ground_state": {"method": "r²SCAN+rVV10", "program": "dft", "energy_above_hull_meV_per_atom": 36, "magnetic_order": "antiferromagnetic"}, "notes_on_the_results": {"notes": ["Electrons: 6.53 mₑ in the ab plane and 210 along c, with a harmonic mean of 9.64. Their density-of-states mass, with all bands and valleys, is 9.63 mₑ. At the edge's own wavevector, the next band of its spin lies 0.40 eV higher. Among the states within 0.1 eV of the edge, that vertical distance falls to about 0.13 eV.", "The magnetic cell is twice as large as the crystal's primitive cell. That folds the bands, so the next band can be the same one, brought from another wavevector."], "on_the_method": {"known_error": "We have no test on magnets or on bands as narrow as its electrons', whose masses depend strongly on the functional, and whose real carriers often hop as small polarons."}}, "run_times": {"this_property": ["r²SCAN+rVV10 single point with band energies, 6 runs (18 atoms, 72 k-points, spin-polarised): from 24 s (bands at 2 k-points) to 3.9 min (bands at 126 k-points) on 16 vCPUs (Intel Xeon), summing to 14 min.", "BoltzTraP2, band interpolation and Boltzmann transport (18 atoms, 12 bands, 275 irreducible k-points): 3 s on 4 vCPUs (AMD EPYC).", "Together these used 3.7 vCPU-hours."]}}